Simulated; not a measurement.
{"step": "SiH2I2* → SiH2I* + I*", "covered_by": "CH3*, 6 in the cell, or 4.8 a nm²", "face": "tetragonal WSi₂(112)", "about": "Part of a network of reactions for the thermal atomic layer deposition of WSi2 on itself. The slab was cut from the crystal at rev-vdW-DF2's lattice (a = 3.226, c = 7.858 Å), and is 8.4 Å thick, with its lowest 57% of atoms held and Si outermost. In rev-vdW-DF2 it had the lowest surface energy of 19 endings of 9 low-index faces that aren't polar, each in its smallest cell, at chemical potentials midway between those of the film's equilibria with its two neighbouring solids. In rev-vdW-DF2's tests of this slab with Cl, CO and an adatom, a finer k-mesh than the energies' moved an energy of adsorption by up to 0.005 eV (0.3%), a wider cell (where the site was the same) by 0.04 eV (2.4%), and more held layers by 0.09 eV (5.5%), where the percentages are of those energies' mean size. Its outer atoms shift off their symmetric places, in patterns that lie within 0.02 eV a cell of one another. The film is taken to be this form of the crystal, though it may grow in another, or be amorphous.", "method": "Plane-wave PAW DFT in our DFT code. rev-vdW-DF2 made the structures and vibrations, from starts that learned potentials proposed, and r²SCAN+rVV10, optB88-vdW and RPBE are single points on those structures. optB88-vdW is close kin to rev-vdW-DF2, so their agreement shows little. RPBE has no dispersion, so it binds large fragments too weakly, to the slab and to each other. A star marks what is adsorbed. Energies are electronic, with no zero-point energy unless they say so. PET-MAD ran with D3 dispersion. The slab is W24Si60, with its lowest 48 atoms held, in a cell of 1.24 nm² by 27.5 Å, with a dipole correction. Its k-mesh is 2×2 shifted for structures and 3×3 for energies, which are extrapolated from a Gaussian smearing of 0.2 eV. Each energy had a search for lower electronic states. rev-vdW-DF2's also tested for a magnet, and the other methods have spin only where it found one. In a bond or a structure the slab's atoms are marked (s) and the layer's (l), and z is from the slab's highest atom under the layer alone. Atoms count as bonded within 1.22 times the sum of their covalent radii plus 0.1 Å, and hollows of different stacking aren't told apart. Wavenumbers are with the slab held still, so by the reduced mass the stretch of a bond to one of its atoms is too low, by up to about half where that atom is much the lighter. The layer is held still too, so the stretch of a heavy atom's bond to one of its light atoms can be several times too low. The layer's copies are spectators, and whatever the equation names is added to them. Every structure has that same count, which stay whole on the slab but are arranged anew, and its energy is taken against the layer alone, as its own search arranged it, which needn't be the lowest way. What is added can squeeze the spectators into the rest of a small cell, which can cost more than on a wide face at this coverage. Only a metal atom that is added, bare or in a complex, may bond to spectators, and not if one of its ligands is their like. Any other bond to one counts as another species, and so as another step. Whether such a layer would form, or last at a process's temperature, isn't tested here. Each reactant and product is at its lowest found, in a cell of its own with the whole layer. But SiH2I2* was sought by landing the free molecule, so a lower form may lie behind a barrier. A path may pass through such a form, and the values still count from the given one.", "the_layer_alone_in_rev-vdW-DF2": {"copies_by_their_bonds": {"C to 1 Si": 6}}, "search": "The learned potential PET-MAD began 18 scans and 40 guesses with the bonds half made, tried tops in 64 further arrangements of the spectators, and refined the lowest. DFT tried 2 of its lowest paths, and a lower one may exist. Moves between sites, of the spectators too, are taken to be faster than the step.", "known_errors": ["Against 15 barriers of small molecules on Ru, Rh, Ir and NiAl, derived from measurements (three are those of functionals that match molecular beams, one of them RPBE), the mean absolute error was 0.41 eV (46% of the mean size) in rev-vdW-DF2, 0.50 (55%) in r²SCAN+rVV10, 0.35 (39%) in optB88-vdW and 0.16 (18%) in RPBE. On average rev-vdW-DF2 put the 7 from the gas 0.56 eV (77%) too low, the 5 splittings on the surface 0.29 eV (31%) too low and the 3 recombinations 0.28 eV (22%) too high. In rev-vdW-DF2, 29 differences between them of over 0.2 eV (0.87 on average) were 58% off, and 86% had the right sign. So rev-vdW-DF2 missed our pass mark (0.2 eV and 25%, with differences under 50% off and 85% right in sign). RPBE met it. Trends between faces are barely tested. No measured case had a halogen, a precursor or a large ligand, or was on Mo or a silicide.", "That check is of clean faces. Among spectators only two values were checked, water's binding among O on Ru and CO's barrier to burning among O on Rh (with 0.44 of a layer, against the measured 0.5), and the mean absolute error was 0.18 eV (20% of the mean size) in rev-vdW-DF2, 0.33 (37%) in r²SCAN+rVV10, 0.18 (21%) in optB88-vdW and 0.27 (30%) in RPBE. These are too few for a pass.", "A lower arrangement may exist. A fragment that is no step's reactant has seldom had such a start.", "Of 161 random states and tops on covered faces, a search twice as long from another seed found one lower by over 0.1 eV for 29 (18%), by 1.12 eV at most, and only a higher one for 25. It found one for 1 of the 2 that had none.", "In 14 random cases with no spin in the narrower cells, VASP's r²SCAN+rVV10 gave the saddles' heights over their two ends within 0.008 eV of this program's on average (1.0% of their mean size), and 0.04 eV at worst."], "outcome": "The top is a saddle that was converged on DFT's forces, with a negative curvature along its mode. DFT relaxations from its two sides gave the structures before and after it. Those could stop at 0.05 eV/Å, so either may be a shelf and no true minimum.", "top_above_the_reactants_eV": {"covered": {"rev-vdW-DF2": 1.25, "r²SCAN+rVV10": 1.43, "optB88-vdW": 1.22, "RPBE": 2.25, "range": "1.03 eV, 67% of their mean size (0.21 eV without RPBE)"}, "clean": {"rev-vdW-DF2": 0.16, "r²SCAN+rVV10": 0.23, "optB88-vdW": 0.21, "RPBE": 0.33}}, "top_above_the_free_molecule_eV": {"covered": {"rev-vdW-DF2": 0.92, "r²SCAN+rVV10": 1.07, "optB88-vdW": 0.76, "RPBE": 2.42, "range": "1.66 eV, 128% of their mean size (0.31 eV without RPBE)", "signs": "agree"}, "clean": {"rev-vdW-DF2": -0.47, "r²SCAN+rVV10": -0.43, "optB88-vdW": -0.49, "RPBE": 0.51}}, "top_above_the_products_eV": {"covered": {"rev-vdW-DF2": 1.37, "r²SCAN+rVV10": 1.58, "optB88-vdW": 1.27, "RPBE": 0.84, "range": "0.74 eV, 58% of their mean size (0.31 eV without RPBE)"}, "clean": {"rev-vdW-DF2": 1.56, "r²SCAN+rVV10": 1.76, "optB88-vdW": 1.62, "RPBE": 1.77}}, "reaction_energy_eV": {"covered": {"rev-vdW-DF2": -0.12, "r²SCAN+rVV10": -0.16, "optB88-vdW": -0.05, "RPBE": 1.41, "range": "1.57 eV, 361% of their mean size (0.11 eV without RPBE)", "signs": "differ, but only by RPBE's"}, "clean": {"rev-vdW-DF2": -1.4, "r²SCAN+rVV10": -1.54, "optB88-vdW": -1.41, "RPBE": -1.44}}, "rise_of_the_top_from_the_clean_face_eV": {"rev-vdW-DF2": 1.39, "r²SCAN+rVV10": 1.5, "optB88-vdW": 1.25, "RPBE": 1.91, "range": "0.66 eV, 44% of their mean size (0.25 eV without RPBE)", "signs": "agree"}, "rates": {"about": "By transition-state theory, at kT/h over the highest in free energy of the top and the two sides, with no tunnelling, diffusion or count of equivalent paths. Where two fragments meet, a constant is per site, and is to be multiplied by both coverages. The adsorbate's atoms vibrate harmonically on a rigid slab, with imaginary modes and those under 50 cm⁻¹ raised to that, which understates the entropy of what is loosely bound. They leave out the layer's own vibrations and the entropy of its arrangements.", "°C": [200, 300, 400], "forward": {"rev-vdW-DF2_zero_point_change_to_the_top_eV": -0.03, "rev-vdW-DF2_prefactor_over_the_top_at_300_°C_per_s": "1.1e+12", "log10_rate_constant_per_s": {"rev-vdW-DF2": [-0.9, 1.3, 2.9], "r²SCAN+rVV10": [-2.8, -0.2, 1.6], "optB88-vdW": [-0.6, 1.6, 3.2], "RPBE": [-11.6, -7.4, -4.5], "range": [11.0, 9.0, 7.7], "range_without_RPBE": [2.2, 1.8, 1.6]}}, "backward": {"rev-vdW-DF2_zero_point_change_to_the_top_eV": -0.01, "rev-vdW-DF2_prefactor_over_the_top_at_300_°C_per_s": "1.2e+13", "log10_rate_constant_per_s": {"rev-vdW-DF2": [-1.5, 1.1, 2.9], "r²SCAN+rVV10": [-3.7, -0.8, 1.3], "optB88-vdW": [-0.3, 2.0, 3.7], "RPBE": [4.2, 5.8, 6.9], "range": [7.9, 6.6, 5.6], "range_without_RPBE": [3.4, 2.8, 2.4]}}, "from_the_gas": {"about": "Of an ideal gas that is trapped at every collision, and then either leaves or takes this step, on 15 sites a nm². It assumes a free way to where the path begins, which may be a ready hole in the layer, so the real chance may be orders of magnitude lower.", "collisions_per_site_and_s_at_10_Pa": [4800.0, 4400.0, 4000.0], "log10_chance_per_collision_if_the_way_in_is_free": {"rev-vdW-DF2": [-14.9, -13.0, -11.6], "r²SCAN+rVV10": [-16.5, -14.3, -12.8], "optB88-vdW": [-13.2, -11.6, -10.4], "RPBE": [-30.8, -26.2, -22.9], "range": [17.6, 14.6, 12.5], "range_without_RPBE": [3.3, 2.7, 2.4]}}}, "in_rev-vdW-DF2": {"apart": {"SiH2I2*": "it lies clear of the slab", "I*": "I to 2 Si and 1 W", "SiH2I*": "Si to 1 Si and 1 W; H to 1 Si"}, "along_the_path": {"before": {"eV_against_the_top_on_the_structures_mesh": -0.5, "parting_Si2–I5_Å": 2.46, "bonded": "it lies clear of the slab"}, "top": {"eV_against_the_top_on_the_structures_mesh": 0.0, "parting_Si2–I5_Å": 2.63, "bonded": "Si to 1 Si"}, "after": {"eV_against_the_top_on_the_structures_mesh": -0.48, "parting_Si2–I5_Å": 3.55, "bonded": "Si to 1 Si; I to 1 Si"}}, "at_the_top": {"bonds_to_the_slab_Å": {"Si2–Si(s)": [2.67]}, "own_bonds_Å": {"I1–Si2": 2.54, "Si2–H3": 1.48, "Si2–H4": 1.52, "Si2–I5": 2.63}, "bader_charge_e": -0.24, "bader_charges_e": {"I1": -0.5, "Si2": 1.86, "H3": -0.64, "H4": -0.6, "I5": -0.37}, "work_function_eV": {"the_layer_alone": 4.12, "with_it": 4.93}, "wavenumbers_cm-1": "68i 22 27 48 58 87 133 187 275 425 630 791 825 1883 2230", "to_the_nearest_spectators_Å": ["I5–H(l) 2.83", "Si2–H(l) 3.00", "I1–H(l) 3.11"], "structure_Å": "I1 0.00 0.00 4.39; Si2 0.58 -0.91 2.09; H3 2.05 -0.81 1.96; H4 -0.08 0.25 1.36; I5 0.59 -3.45 2.78; Si(s) -0.15 -2.02 -0.23; H(l) -2.13 -2.81 2.34; H(l) 2.57 1.31 2.43; H(l) -2.25 0.82 2.41"}}, "notes": ["The two faces' tops are bound in unlike ways, so their difference includes a change of path.", "In RPBE the reactant lies above the free molecule at this structure, so barriers and rates from that state mean little there."], "doubts": ["Some of these results are doubtful; see the notes after them."], "notes_on_the_results": {"doubts": ["I*, with the layer, moves an atom of the slab by about 1.22 Å, so it doesn't simply lie on the face as that was cut.", "SiH2I*, with the layer, moves an atom of the slab by about 1.38 Å, so it doesn't simply lie on the face as that was cut.", "In rev-vdW-DF2 1 of 5 starts of SiH2I* on the clean face didn't stay as they were. The lowest of those became SiH2* + I*, 0.48 eV below the given state, which may be short-lived.", "The top, with the layer, moves an atom of the slab by about 0.82 Å, so it doesn't simply lie on the face as that was cut."]}, "run_times": ["a search for a fragment's layers with the learned potential PET-MAD (156 atoms): 7,983 s on 16 vCPUs (AMD EPYC).", "anneals by molecular dynamics, and relaxations with a learned potential, and not DFT (108 atoms): 103 s on one shared H100.", "relaxations with a learned potential, and not DFT (108 atoms): 1 s on one shared H100.", "rev-vdW-DF2 relaxation of a slab in our DFT code, 2 runs (108 atoms): 119 to 322 s each on 16 vCPUs (AMD EPYC, Intel Xeon).", "rev-vdW-DF2 single point on a slab in our DFT code, with a search for lower electronic states, 4 runs (108 to 113 atoms): 53 to 310 s each on 16 vCPUs (AMD EPYC, Intel Xeon).", "a search for a fragment's poses with the learned potential PET-MAD (89 atoms): 413 s on 16 vCPUs (AMD EPYC).", "a search for a step's saddles with the learned potential PET-MAD, 2 runs (89 to 113 atoms): 1,742 to 1,894 s each on 16 vCPUs (AMD EPYC).", "a search for a fragment's poses among spectators with the learned potential PET-MAD (113 atoms): 880 s on 16 vCPUs (Intel Xeon).", "rev-vdW-DF2 search for a saddle and its ends in our DFT code, with the learned potential PET-MAD choosing the steps (113 atoms): 1,398 s on 16 vCPUs (Intel Xeon).", "r²SCAN+rVV10 single point on a slab in our DFT code, with a search for lower electronic states, 2 runs (108 to 113 atoms): 197 to 257 s each on 16 vCPUs (Intel Xeon).", "optB88-vdW single point on a slab in our DFT code, with a search for lower electronic states, 2 runs (108 to 113 atoms): 39 to 52 s each on 16 vCPUs (AMD EPYC).", "RPBE single point on a slab in our DFT code, with a search for lower electronic states, 2 runs (108 to 113 atoms): 44 to 82 s each on 16 vCPUs (Intel Xeon).", "rev-vdW-DF2 force constants of an adsorbate by finite differences in our DFT code (113 atoms): 761 s on 16 vCPUs (Intel Xeon)."]}